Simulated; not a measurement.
{"material": "amorphous Zr₀.₈Tm₀.₂O₁.₉ on GaN", "family": "amorphous insulators on GaN and silicon carbide", "design": {"channel": "GaN", "host": "Zr", "guest": "Tm", "share": 0.2, "nitrogen": 0}, "what": "one cell of amorphous Zr₀.₈Tm₀.₂O₁.₉", "formula": "Tm6Zr24O57", "method": "Quenched from the melt with the learned potential PET-MAD, which also gave the vibrations, and relaxed with its cell in r²SCAN (our DFT code). The gap with vibrations is from one snapshot, so its difference from the gap at rest is noisy. A gap is at Γ. It passes over one filled level for every 20 anions, and up to as many empty ones that are spread over fewer than ten atoms. The optical permittivity is from r²SCAN in VASP.", "check_against_measurements": {"summary": "Barriers for holes were compared with 18 photoemission values from three groups, mostly of simple oxides on GaN. A change of insulator within one group's values was 0.63 eV off, against 1.03 eV for predicting no change, but among the metal oxides alone it was hardly better than predicting no change. Barriers for electrons failed the same check (1.6 eV off, no better than no change), and oxynitrides, the interface's own dipole and the other properties are unchecked.", "properties": {"barrier for holes": {"bar": "missed, with an error in a change of 0.63 eV, where 0.5 was allowed and predicting no change gives 1.03", "least_change_taken_as_resolved": "0.65 eV"}}, "failed": {"barrier for electrons": "an error in a change of 1.63 eV, against a bar of 0.50 and 1.60 for predicting no change"}}, "known_limit": "Against 12 measured cases on GaN and SiC, ten of this method's conduction edges were within about 0.8 eV, as often high as low. MgO's was about 3 eV too low, and that of an oxide of Al and Ti 1.5 eV too high. So a change in the barrier for electrons between insulators was no better than predicting none. Where our DFT code holds a lanthanide's 4f shell in the core, it uses pslibrary's PAW files with an added f projector. That projector was set by agreement with VASP, so a repeat in VASP isn't wholly independent.", "caveats": ["The learned potential treated Tm as Lu. DFT has Tm with its 4f shell in the core, so the edges leave out any 4f levels.", "By our own rule, a cell is partly crystallised if its cations' strongest Bragg peak is over half a perfect crystal's. Glassy ones have 0.15 to 0.4 of it, and some lie between.", "The hybrid's gaps of these glasses can miss those of real films by about 2 eV either way. Silica's is 9.9 eV against a measured 8.9 (Afanas'ev and Stesmans, 2000), and MgO's barriers on GaN are 2.3 eV for holes and 0.1 for electrons, against a measured 1.2 and 2.8 (Supardan and colleagues, 2019)."], "quench_ps": 14.4, "partly_crystallised": true, "density_g_cm3": 6.356, "optical_permittivity_zz": 4.644, "gap_ev": {"r2scan": 4.332, "hse06": 5.408, "dielectric_dependent_pbe0": 5.846, "dielectric_dependent_pbe0_with_vibrations": 5.569}, "cations": {"Tm": {"anions_around": 7.333, "median_bond_angstrom": 2.306}, "Zr": {"anions_around": 6.875, "median_bond_angstrom": 2.137}}, "largest_force_left_ev_angstrom": 0.028, "structure_from_learned_potential": {"lattice_angstrom": [[10.255, 0.0, 0.0], [0.0, 10.255, 0.0], [0.0, 0.0, 10.255]], "sites_fractional": [["O", 0.9579, 0.975, 0.0926], ["O", 0.9567, 0.7549, 0.4977], ["Zr", 0.3616, 0.5961, 0.781], ["O", 0.7209, 0.1945, 0.4246], ["Zr", 0.8028, 0.9518, 0.9663], ["O", 0.9661, 0.5916, 0.2879], ["Zr", 0.6794, 0.3654, 0.3223], ["O", 0.9752, 0.8871, 0.8269], ["O", 0.3274, 0.5692, 0.9764], ["Zr", 0.3611, 0.8681, 0.3351], ["O", 0.8038, 0.4712, 0.8954], ["O", 0.6209, 0.8737, 0.0305], ["Zr", 0.7907, 0.6539, 0.4292], ["O", 0.8575, 0.7237, 0.0042], ["Tm", 0.1264, 0.3441, 0.9715], ["O", 0.7587, 0.3174, 0.7004], ["O", 0.5014, 0.7101, 0.3664], ["O", 0.7161, 0.9899, 0.586], ["O", 0.4486, 0.9223, 0.5179], ["O", 0.1528, 0.419, 0.2028], ["O", 0.2096, 0.1759, 0.8557], ["O", 0.0599, 0.5401, 0.0053], ["O", 0.1221, 0.757, 0.1026], ["O", 0.2336, 0.8464, 0.8848], ["O", 0.183, 0.8722, 0.5885], ["Tm", 0.5032, 0.4429, 0.0329], ["Zr", 0.7659, 0.2658, 0.9333], ["Zr", 0.3054, 0.2744, 0.262], ["Zr", 0.8641, 0.8519, 0.6537], ["O", 0.3755, 0.035, 0.0586], ["O", 0.1655, 0.9055, 0.3283], ["O", 0.0685, 0.5002, 0.5549], ["Tm", 0.1882, 0.3213, 0.6352], ["O", 0.3327, 0.0909, 0.3603], ["O", 0.5095, 0.2558, 0.2977], ["O", 0.9915, 0.2573, 0.5162], ["Zr", 0.392, 0.1613, 0.9187], ["Zr", 0.1536, 0.6902, 0.5507], ["Zr", 0.916, 0.1415, 0.1971], ["O", 0.6155, 0.6207, 0.0444], ["Zr", 0.0581, 0.7238, 0.9146], ["Tm", 0.8608, 0.5157, 0.1064], ["O", 0.3888, 0.7718, 0.1521], ["O", 0.7796, 0.7991, 0.2838], ["O", 0.5197, 0.1746, 0.6073], ["O", 0.8284, 0.4701, 0.493], ["O", 0.4596, 0.0014, 0.8151], ["O", 0.2132, 0.1273, 0.5986], ["Tm", 0.987, 0.8295, 0.2482], ["O", 0.5585, 0.4357, 0.4964], ["O", 0.2398, 0.6608, 0.358], ["Zr", 0.8294, 0.1579, 0.5916], ["O", 0.2646, 0.3777, 0.4319], ["O", 0.3478, 0.6284, 0.585], ["Zr", 0.9063, 0.467, 0.6901], ["O", 0.5599, 0.2744, 0.8897], ["O", 0.6847, 0.3683, 0.1119], ["O", 0.7517, 0.1164, 0.0774], ["O", 0.161, 0.6376, 0.7553], ["O", 0.4907, 0.7512, 0.8077], ["O", 0.5621, 0.5196, 0.802], ["O", 0.4034, 0.485, 0.2239], ["O", 0.7229, 0.8508, 0.8019], ["Zr", 0.4098, 0.8649, 0.9734], ["O", 0.0392, 0.3613, 0.7789], ["Zr", 0.2253, 0.5992, 0.1518], ["O", 0.6933, 0.5617, 0.2783], ["Zr", 0.5355, 0.094, 0.4195], ["O", 0.3335, 0.2995, 0.0572], ["Zr", 0.5512, 0.3484, 0.6793], ["O", 0.5417, 0.9474, 0.2839], ["O", 0.9738, 0.0202, 0.6119], ["O", 0.9337, 0.0224, 0.3509], ["O", 0.8874, 0.6557, 0.7453], ["Zr", 0.6982, 0.6587, 0.8697], ["Zr", 0.0299, 0.4107, 0.3726], ["Zr", 0.5563, 0.8984, 0.6741], ["Zr", 0.6105, 0.7591, 0.1984], ["O", 0.8751, 0.3391, 0.2683], ["Tm", 0.1494, 0.996, 0.7535], ["O", 0.6972, 0.7388, 0.5798], ["O", 0.3579, 0.3939, 0.7366], ["O", 0.9461, 0.2773, 0.0335], ["O", 0.8099, 0.1024, 0.8262], ["Zr", 0.4113, 0.5442, 0.415], ["O", 0.1083, 0.1975, 0.284], ["Zr", 0.1163, 0.0597, 0.4433]]}, "structure_after_r2scan": {"lattice_angstrom": [[9.968, 0.17, 0.392], [0.17, 10.942, -0.354], [0.392, -0.354, 9.886]], "sites_fractional": [["O", 0.9386, 0.9536, 0.0852], ["O", 0.9661, 0.7535, 0.4802], ["Zr", 0.362, 0.5952, 0.7913], ["O", 0.6785, 0.2193, 0.4873], ["Zr", 0.7926, 0.9628, 0.9508], ["O", 0.9647, 0.5483, 0.2926], ["Zr", 0.6733, 0.3522, 0.3307], ["O", 0.9755, 0.8763, 0.8097], ["O", 0.3213, 0.5808, 0.9967], ["Zr", 0.3263, 0.8721, 0.3854], ["O", 0.8133, 0.4785, 0.8938], ["O", 0.6169, 0.8915, 0.0314], ["Zr", 0.8116, 0.6221, 0.4421], ["O", 0.8543, 0.726, 0.9782], ["Tm", 0.1382, 0.3571, 0.964], ["O", 0.7768, 0.3072, 0.7135], ["O", 0.4975, 0.7454, 0.3774], ["O", 0.7113, 0.9859, 0.5874], ["O", 0.4469, 0.9518, 0.5298], ["O", 0.1569, 0.3991, 0.1973], ["O", 0.2194, 0.1798, 0.8369], ["O", 0.0539, 0.5503, 0.0189], ["O", 0.1023, 0.7514, 0.1428], ["O", 0.2203, 0.8751, 0.9149], ["O", 0.2227, 0.8398, 0.5895], ["Tm", 0.5072, 0.4574, 0.0282], ["Zr", 0.7778, 0.2741, 0.9327], ["Zr", 0.3214, 0.2312, 0.2178], ["Zr", 0.8651, 0.8571, 0.6386], ["O", 0.3767, 0.0826, 0.0572], ["O", 0.1402, 0.9203, 0.3527], ["O", 0.0712, 0.4977, 0.5379], ["Tm", 0.2343, 0.2899, 0.6351], ["O", 0.3436, 0.0655, 0.3395], ["O", 0.5136, 0.2396, 0.2904], ["O", 0.9882, 0.2478, 0.5237], ["Zr", 0.4113, 0.1753, 0.8764], ["Zr", 0.1513, 0.6712, 0.5651], ["Zr", 0.9288, 0.138, 0.1676], ["O", 0.6236, 0.6338, 0.0554], ["Zr", 0.0592, 0.7456, 0.9452], ["Tm", 0.8355, 0.5581, 0.1088], ["O", 0.3966, 0.8346, 0.1768], ["O", 0.7928, 0.7353, 0.2638], ["O", 0.4562, 0.2031, 0.6494], ["O", 0.8154, 0.4487, 0.502], ["O", 0.4708, 0.9968, 0.8162], ["O", 0.2146, 0.1015, 0.5848], ["Tm", 0.9597, 0.8608, 0.278], ["O", 0.5264, 0.4251, 0.4958], ["O", 0.2442, 0.6684, 0.366], ["Zr", 0.8308, 0.1408, 0.5958], ["O", 0.2227, 0.2898, 0.4117], ["O", 0.3464, 0.6024, 0.5852], ["Zr", 0.9125, 0.4529, 0.6931], ["O", 0.5743, 0.2898, 0.8829], ["O", 0.692, 0.3828, 0.1127], ["O", 0.7528, 0.1287, 0.0652], ["O", 0.1584, 0.6527, 0.7757], ["O", 0.4833, 0.7509, 0.8158], ["O", 0.5717, 0.5249, 0.7918], ["O", 0.3966, 0.4921, 0.227], ["O", 0.7174, 0.8484, 0.7941], ["Zr", 0.3995, 0.9045, 0.9922], ["O", 0.0692, 0.3756, 0.7666], ["Zr", 0.1934, 0.5832, 0.1747], ["O", 0.6634, 0.5421, 0.3239], ["Zr", 0.53, 0.0936, 0.4278], ["O", 0.3488, 0.3113, 0.0329], ["Zr", 0.5697, 0.3516, 0.6703], ["O", 0.6258, 0.967, 0.305], ["O", 0.9821, 0.0059, 0.5955], ["O", 0.9143, 0.0584, 0.3517], ["O", 0.8615, 0.6382, 0.696], ["Zr", 0.6974, 0.666, 0.8588], ["Zr", 0.0291, 0.3826, 0.3715], ["Zr", 0.5537, 0.8726, 0.6626], ["Zr", 0.6101, 0.8011, 0.207], ["O", 0.8695, 0.2986, 0.2825], ["Tm", 0.1534, 0.9868, 0.74], ["O", 0.689, 0.7468, 0.5592], ["O", 0.3599, 0.408, 0.7642], ["O", 0.9617, 0.2629, 0.0118], ["O", 0.8146, 0.0998, 0.81], ["Zr", 0.4493, 0.5722, 0.3977], ["O", 0.123, 0.1615, 0.2171], ["Zr", 0.1156, 0.0989, 0.4202]]}, "run_times": ["r²SCAN and HSE06 on the channel's crystal in our DFT code (4 atoms): 11 s on 16 vCPUs (Intel Xeon).", "melt, quench and vibrations of the glass with PET-MAD, 6 runs (87 atoms): 1,314 to 1,833 s each on 4 vCPUs (AMD EPYC).", "r²SCAN relaxation of the glass in our DFT code, 6 runs (87 atoms): 133 to 498 s each on 16 vCPUs (AMD EPYC, Intel Xeon).", "levels of the glass in our DFT code, once with HSE06 and twice with dielectric-dependent PBE0, 6 runs (87 atoms): 138 to 390 s each on 16 vCPUs (AMD EPYC, Intel Xeon).", "melt and quench of the insulator on the channel with PET-MAD, 10 runs (293 atoms): 1,322 to 3,260 s each on 16 vCPUs (AMD EPYC).", "r²SCAN relaxation of the stack in our DFT code, 10 runs (383 atoms): 284 to 742 s each on 16 vCPUs (AMD EPYC, Intel Xeon)."]}